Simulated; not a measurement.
{"formula": "HfNbMnFe", "space_group": "F-43m", "property": "orbital make-up of the electronic states", "method": {"name": "r²SCAN, with Löwdin's projections of the states", "program": "our DFT code", "known_error": "In our tests on 61 crystals, our DFT code and VASP agreed within 0.05 eV on a centre and 1 point on a share nine times in ten, but another choice of orbitals often changes a share by 10 to 60% of itself, and typically moves a centre by 0.1 eV, or by 0.3 for an early metal's d and 0.7 for a metal's p."}, "notes": ["Our DFT code projects the states on free atoms' orbitals, made orthogonal by Löwdin's method, and our own script averages over energy, so counts and shares are approximate.", "A shell's centre is the mean energy of the middle 80% of its filled states, over all its element's atoms, and its marks are the means around their 10% and 90% points. Its count includes its share of the bonds, so a formally empty shell has one too.", "Energies are from the Fermi level, and states are counted down to −12 eV, or −17 for Hf 5d and Nb 4d. A shell may have gaps between its marks, so its centre is a mean and needn't be a level. Weight in a distant band can pull a mark far out, and the centre too.", "Densities of states are of both spins, and are converged to about 5%, except beside narrow peaks and in dips. Those at the Fermi level are averaged over about 0.1 eV, so beside a steep edge they take in its tail.", "The rest of the states lies in shells that aren't named, such as most elements' outer s, or in no orbital, as between the atoms. Most metals' empty p shells aren't projected on, so their neighbours' counts and shares take in part of that weight.", "These states are calculated without spin–orbit coupling, which would split Hf 5d.", "The remaining notes are on the crystal's structure and ground state.", "r²SCAN puts the magnetic metals Cr, Fe and Co too low in energy beside many of their compounds, so one that has been made can seem unstable, most of all where that element is among its competing phases.", "r²SCAN can give a metal moments that are too large, or that the real one lacks, and can choose the wrong order."], "values": {"filled_shells": {"Hf 5d": {"electrons_per_atom": 3.1, "centre_eV": -2.52, "lower_mark_eV": -4.2, "upper_mark_eV": -1.0}, "Nb 4d": {"electrons_per_atom": 4.3, "centre_eV": -2.6, "lower_mark_eV": -4.2, "upper_mark_eV": -1.1}, "Mn 3d": {"electrons_per_atom": 6.0, "centre_eV": -1.58, "lower_mark_eV": -3.2, "upper_mark_eV": -0.7}, "Fe 3d": {"electrons_per_atom": 6.9, "centre_eV": -1.92, "lower_mark_eV": -3.4, "upper_mark_eV": -0.8}}, "states_at_the_fermi_level_per_eV_per_atom": 0.34, "mean_states_per_eV_per_atom_in_ranges_from_the_fermi_level": {"−1.5 to 0 eV": 1.35, "−0.3 to 0 eV": 0.25, "0 to 0.3 eV": 0.46, "0 to 1.5 eV": 0.89}, "shares_at_the_fermi_level_percent": {"Fe 3d": 34, "Mn 3d": 25, "Nb 4d": 18, "Hf 5d": 10, "the rest": 14}, "states_at_the_fermi_level_per_eV_per_atom_of_its_element": {"Hf 5d": 0.14, "Nb 4d": 0.25, "Mn 3d": 0.34, "Fe 3d": 0.46}}, "structure": {"cell": {"a": 6.181}, "sites": [["Hf", "4a", 0, 0, 0], ["Nb", "4b", 0.5, 0.5, 0.5], ["Mn", "4c", 0.25, 0.25, 0.25], ["Fe", "4d", 0.75, 0.75, 0.75]], "relaxed_in": "r²SCAN", "starting_structure": "a calculated one from the Alexandria database"}, "ground_state": {"method": "r²SCAN", "program": "our DFT code", "energy_above_hull_meV_per_atom": 162, "magnetic_order": "antiferromagnetic"}, "notes_on_the_results": {"notes": ["Within 1.5 eV of the Fermi level the density of states, per eV and atom and averaged over about 0.1 eV, is highest (2.54) at −1.15 eV. It stays above half of that from −2.43 to −0.83 eV, which reaches beyond those 1.5 eV. Within 1.5 eV of the Fermi level it is lowest (0.22) at −0.20 eV."]}, "run_times": {"this_property": ["Our DFT code, r²SCAN single point with density of states, 2 runs (8 atoms, 384 k-points, 2,475-point k-mesh for the density of states, spin-polarised): 31 to 62 s each on 16 vCPUs (AMD EPYC)."]}}